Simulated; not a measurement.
{"formula": "TlPt2Se3", "space_group": "P-3m1", "property": "spin–orbit splittings at the band edges", "method": {"name": "r²SCAN with spin–orbit coupling", "program": "dft", "known_error": "In our tests on 11 semiconductors with no atom heavier than tellurium, r²SCAN's split-off energies were typically 5% under the measured ones (in Carrier and Wei, arXiv:cond-mat/0403409), while its gaps are usually too narrow, and its spin splittings have had only one test against measurement (Sakano et al., arXiv:1205.3005)."}, "notes": ["The bands, and so the gap, were made self-consistent with spin–orbit coupling, with no atom moved.", "The crystal has an inversion, which with time reversal keeps every level twofold, so no band's spins are split.", "Coordinates of k are in the reciprocal axes of the conventional cell."], "caution": "The crystal's structure or ground state is in some doubt; see the notes after the results.", "structure": {"cell": {"a": 7.465, "c": 6.019}, "sites": [["Tl", "2d", "1/3", "2/3", 0.3448], ["Pt", "1a", 0, 0, 0], ["Pt", "3e", 0.5, 0, 0], ["Se", "6i", 0.1695, 0.8305, 0.7916]], "relaxed_in": "r²SCAN", "starting_structure": "a calculated one from the Materials Project"}, "values": {"r²SCAN_gap_without_the_coupling_eV": 0.7, "r²SCAN_gap_with_the_coupling_eV": 0.67, "valence_top_at": "near k = (0, 0, 0.31)", "conduction_bottom_at": "H", "valence_spin_splitting_meV": 0, "valence_spin_splitting_coefficient_α_eV_Å": 0, "conduction_spin_splitting_meV": 0, "conduction_spin_splitting_coefficient_α_eV_Å": 0}, "ground_state": {"method": "r²SCAN", "program": "dft", "energy_above_hull_meV_per_atom": 0, "magnetic_order": "none"}, "notes_on_the_results": {"notes": ["Without the coupling, neither edge is a threefold level that lies clear of the other bands, so no split-off energy is given.", "The remaining notes are on the crystal's structure and ground state.", "Without spin–orbit coupling, a narrow gap in r²SCAN of a compound of Sb, Te, Hg or Tl can be too wide as well as too narrow."]}, "run_times": {"this_property": ["r²SCAN+SOC single point with band energies (12 atoms, 80 k-points, with a search for the band edges over many further k-points): 16 s on 16 vCPUs (AMD EPYC)."]}}